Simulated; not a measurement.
{"formula": "TaRuSb", "space_group": "F-43m", "property": "point defect", "of": {"defect": "As on Sb's site"}, "method": {"name": "r²SCAN supercell at one k-point, searched from several starting structures in PBEsol, corrected for its size, and set against HSE06's band edges", "program": "VASP 6.6.1, with our DFT code for the band edges and the permittivity, and pydefect 0.10.1 for the correction", "known_error": "This sort of defect wasn't checked systematically, but donors' levels deeper than 0.1 eV were 0.4 eV from measured ones on average, and anion vacancies' 0.6 eV; formation energies were 0.5 eV off for Schottky and Frenkel pairs, nearly all in halides, and a like calculation of neutral oxygen vacancies was 0.8 eV off."}, "notes": ["An electron that might trap itself beside it wasn't sought. Only the nearest neighbours are listed, so longer bonds may be left out."], "caution": "The crystal's structure or ground state is in some doubt; see the notes after the results.", "structure": {"cell": {"a": 6.153}, "sites": [["Ta", "4a", 0, 0, 0], ["Ru", "4c", 0.25, 0.25, 0.25], ["Sb", "4b", 0.5, 0.5, 0.5]], "relaxed_in": "r²SCAN", "starting_structure": "a calculated one from the Materials Project"}, "values": {"host_band_gap_eV": 1.29, "stable_charges": [0], "transition_levels": [], "formation_energy_with_fermi_level_at_valence_band_top_eV": {"0": 0.23}, "formation_energy_with_fermi_level_in_mid_gap_eV": 0.23, "growth_for_these_energies": {"favours_the_defect": "most", "chemical_potentials_from_elements_at_0_K_eV": {"As": -0.53, "Sb": -0.36}, "in_equilibrium_with": ["solid TaRuAs (structure by analogy)"]}}, "ground_state": {"method": "r²SCAN", "program": "our DFT code", "energy_above_hull_meV_per_atom": 0, "magnetic_order": "none"}, "notes_on_the_results": {"notes": ["Charges from +2 to −2 were calculated, in a supercell of 48 atoms whose images lie 10.7 Å apart. There, at one mean-value k-point, away from Γ, VASP relaxed 13 defect structures with PBEsol, and then, with r²SCAN, the best at each charge that the defect held. A relaxation stops, often at its first step in the second functional, once it is predicted to gain under 4 meV more in the first or 8 meV in the second, and that gain is counted. One that runs out of steps may have up to 50 meV left. The size correction (after Kumagai and Oba) uses a static permittivity of 30.", "Aligned by the mean electrostatic potential, HSE06's valence-band top lies 0.28 eV below r²SCAN's, and its conduction-band bottom 0.16 eV above r²SCAN's, whose gap is 0.86 eV with the supercell's settings. These values leave out spin–orbit coupling, which narrows the ground state's gap by 0.03 eV. Unless it is said below, a deep level stays put while those edges move, so its depth changes by that edge's shift.", "The defect is neutral at every Fermi level, with no level in the gap.", "At a charge of 0, it has 4 Ru at 2.60 Å and 6 Ta at 3.04 Å, where Sb had 4 Ru at 2.66 Å and 6 Ta at 3.08 Å.", "The remaining notes are on the crystal's structure and ground state.", "Without spin–orbit coupling, a narrow gap in r²SCAN of a compound of Sb, Te, Hg or Tl can be too wide as well as too narrow."]}, "run_times": {"this_property": ["Our DFT code, r²SCAN single point (3 atoms, 6×6×6 k-mesh): 5 s on 4 vCPUs (AMD EPYC).", "Our DFT code, HSE06 single point with band energies (3 atoms, 6×6×6 k-mesh, bands at 3 k-points): 19 s on 16 vCPUs (AMD EPYC).", "Our DFT code, r²SCAN single point with band energies (3 atoms, 7×7×7 k-mesh, bands at 4 k-points): 5 s on 4 vCPUs (AMD EPYC).", "Our DFT code, r²SCAN DFPT Γ-point phonons, permittivity and Born charges with their ground state (3 atoms, 6×6×6 k-mesh, further k-points of its own for the field's response): 13 s on 4 vCPUs (AMD EPYC).", "pydefect, finite-size charge corrections, 12 runs: 1 to 3 s each on 4 vCPUs (Intel Xeon), summing to 25 s.", "Its runs, timed or not, include those on the perfect crystal, and any on an element, but not those behind its hull of competing phases."]}}